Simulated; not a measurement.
{"reaction": "[Sn(OH)₄(H₂O)₂] + C₁₀H₁₆N₂O₈ ⇌ [Sn(C₁₀H₁₂N₂O₈)(H₂O)₂] + 4 H₂O", "what": "Exchange of hydroxide, oxide or water for C₁₀H₁₆N₂O₈, to give Sn(IV) with 1 × ethylenediaminetetraacetate, at a net charge of 0", "ligand": {"name": "ethylenediaminetetraacetate", "as_a_neutral_molecule": "C₁₀H₁₆N₂O₈", "SMILES_without_its_movable_protons,_and_with_its_donors_numbered": "[O-:3]C(=[O:7])C[N:1](CC([O-:4])=[O:8])CC[N:2](CC([O-:5])=[O:9])CC([O-:6])=[O:10]"}, "about": "An equilibrium in water at 25 °C and infinite dilution, of the sort that decides what wet etches, cleans and polishes dissolve and keep in solution. A complex here has one central atom, and is given in its lowest form found, with whatever number of bound waters that has. Ions and ligands are crossed to fill series, so many of these species would really precipitate, polymerise or react further, or form too slowly to be seen, and none of that is considered.", "series": ["Exchange of hydroxide, oxide or water for C₁₀H₁₆N₂O₈, to give M(IV) with 1 × ethylenediaminetetraacetate, at a net charge of 0", "Exchange of hydroxide, oxide or water for L, with a charge of 0, to give Sn(IV) with 1 × L, at a net charge of 0", "Exchange of hydroxide, oxide or water for C₁₀H₁₆N₂O₈, to give Sn(IV) with n × ethylenediaminetetraacetate, at a net charge of 0", "Exchange of hydroxide, oxide or water for C₁₀H₁₆N₂O₈, to give Sn(IV) with 1 × ethylenediaminetetraacetate, at a net charge of q"], "method": {"solvent": "There are two models of the water, both inside a continuum. The fuller one gives each solute 12 explicit outer waters, beyond any that are bound to its centre. The other has no outer waters. The continuum has no hydrogen bonds, and hydrates small or highly charged ions too weakly, so without outer waters a reaction that neutralises charge is often too favourable by many powers of ten.", "structures": "The learned potential OrbMol-v2, with a cheap continuum and corrections from DFT, searched the number of bound waters, the donors, the protons' places, the shape and the conformation. The lowest forms were then relaxed in B3LYP-D4 by PySCF, in C-PCM water with SMD's radii, with def2-SVP on H to F, def2-TZVP on heavier atoms (less the main groups' f functions), and diffuse functions on N, chalcogens and halogens. They were ranked by their free energy in ωB97M-V, the main method, less 8 kJ/mol for each bound water, which is our estimate of its gain from outer waters. The lowest was given outer waters, as were any close second and any likely form with one or two more bound waters, which may last only among outer ones. The lowest of those was then taken, by that method and the potential's vibrations, or by DFT's own where those were in doubt. It's used in every method. The model with no outer waters uses the form from which that cluster was begun, which needn't be its own lowest. Except under its clusters, a species is described below as it is with no outer waters.", "outer_waters": "The learned potential searched about 250 arrangements of the outer waters on that form, and B3LYP-D4 relaxed the whole of the likeliest cluster in which the solute keeps its protons and ligands. Its vibrations are from one-sided differences of DFT's forces, less the potential's estimate of their anharmonic error. A solute X has the chemical potential of X(H₂O)₁₂, less that of (H₂O)₁₂ at a twelfth of the liquid's concentration. One minimum so stands for the liquid's many arrangements. Bound waters may come off as it relaxes, which leaves more than 12 outer ones, and those further ones are subtracted at water's own chemical potential. The solute's conformation isn't searched again among the waters, so it may keep an inner hydrogen bond that they would really open. A free ligand, or an ion with only water's ligands, usually has the mean of two or three independent searches. Any CCSD(T) value with outer waters is ωB97M-V's, plus what CCSD(T) changes in the reaction without them, in which each proton is for this counted as H₃O⁺ less H₂O. There is none if a species has another form among the waters.", "free_energies": "All methods share the terms for nuclear motion: a rigid rotor with B3LYP-D4's unscaled harmonic vibrations, from differences of its forces, with Grimme's free-rotor entropy for modes under about 100 cm⁻¹. Small imaginary wavenumbers, which waters' nearly free turns often give, count as real. The terms include the spin's multiplicity and the symmetry number, which for a complex and its clusters is that of its donors on the nearest ideal polyhedron, halved if it's chiral and its ligand isn't. A linear complex has the whole molecule's, if that is larger. Other forms, conformers and orbital degeneracy aren't counted. Solutes are at 1 mol/L, and water is the pure liquid.", "open_forms": "Where one of the free ligand's lowest forms was closed by a hydrogen bond from an acidic OH, its open conformers were searched too, and the lowest was also given outer waters, unless it lay far higher.", "energies": "Final energies are single points by PySCF, in the def2-TZVPD basis with density fitting, in SMD's continuum of water at 25 °C, with SMD18's radii for Br and I and at least 2 Å for each metal. Elements past Kr have def2's scalar-relativistic core potentials, and there is no other relativity, no spin–orbit coupling and no counterpoise correction. The second continuum is C-PCM, with 1.2 times the van der Waals radii (1.32 Å for H, and at least 2.4 Å for metals) and no surface tensions. The values in a vacuum are on the same structures. There most ions with two or more negative charges don't bind their last electrons, which only the basis holds in.", "water": "With outer waters, a water molecule's chemical potential is the step from (H₂O)₁₂ to (H₂O)₁₃, by the means of about 16 searches of each. Without them, it's that of one molecule in the continuum, at 55.34 mol/L.", "properties": "Charges, spins and Wiberg's bond orders are of ωB97M-V's orbitals in SMD, in intrinsic atomic orbitals that are built on the free atoms' Hartree–Fock orbitals. The frontier levels are that calculation's too, where the lowest empty one is often a diffuse state, and the dipole is about the centre of mass.", "tests": "Of 464 species that were searched again with twice the starts, 13 came out over 14 kJ/mol lower with outer waters, which is 2.5 powers of ten in a constant, and 13 as much higher. The largest fall was 25 kJ/mol. Of 925 searches of outer waters on ions that had several, 1 ended over 25 kJ/mol above their middle one, or the lower of two. Such a stray is left out, but wouldn't be noticed in a complex with a ligand, which nearly always has only one. In 189 reactions with no outer waters, ωB97M-V/def2-QZVPPD was 2.9 kJ/mol from the main method on average (4.2% of their free energies' mean size). In 189 reactions with no outer waters, ωB97M-V by Psi4 was 0.9 kJ/mol from the main method on average (1.3% of their free energies' mean size).", "runs": "The runs below include those on rival forms, whose warnings needn't apply to the forms that are used."}, "results": [{"model": "with 12 outer waters", "equation": "[Sn(OH)₄(H₂O)₂] + C₁₀H₁₆N₂O₈ ⇌ [Sn(C₁₀H₁₂N₂O₈)(H₂O)₂] + 4 H₂O", "known_error": "We found too few measured constants of this sort to check it. As a rough guide, this is the check of our binding constants. Against 553 binding constants that were measured, or follow from measured constants, ωB97M-V's values with 12 outer waters were 2.5 powers of ten off on average (50% of their mean size), with a mean error of +1.8.", "scatter": "Independent searches of one solute's outer waters scatter by about 6 kJ/mol, which here is a standard deviation of about 1.3 in the value.", "log₁₀ K of exchange": {"ωB97M-V": 16.1, "PBE0-D3(BJ)": 15.5, "r²SCAN-D4": 13.4}, "agreement": "The 3 methods agree in sign, and span 2.7, or 17% of ωB97M-V's value. They share the structures and the model of the water, whose errors aren't in that spread."}, {"model": "with no outer waters", "equation": "[Sn(OH)₄(H₂O)₂] + C₁₀H₁₆N₂O₈ ⇌ [Sn(C₁₀H₁₂N₂O₈)(H₂O)₂] + 4 H₂O", "known_error": "We found too few measured constants of this sort to check it. As a rough guide, this is the check of our binding constants. Against 553 binding constants that were measured, or follow from measured constants, ωB97M-V's values with no outer waters were 9.3 powers of ten off on average (185% of their mean size), with a mean error of +9.3.", "log₁₀ K of exchange": {"ωB97M-V": 24.3, "PBE0-D3(BJ)": 24.2, "r²SCAN-D4": 22.7, "LC-ωPBE-D3(BJ)": 25.5}, "agreement": "The 4 methods agree in sign, and span 2.8, or 12% of ωB97M-V's value. They share the structures and the model of the water, whose errors aren't in that spread.", "in_another_continuum": {"ωB97M-V in C-PCM": 28.8}}], "free_energy's_parts_kJ_per_mol": {"ωB97M-V energy in a vacuum": -182.3, "ωB97M-V SMD solvation": 102.4, "B3LYP-D4 nuclear motion, with spin and symmetry": -58.6, "total with no outer waters": -138.6, "ωB97M-V change to the model with outer waters": 46.7, "total with 12 outer waters": -91.8}, "species": [{"species": "[Sn(OH)₄(H₂O)₂]", "spin": "singlet", "coordination_number": 6, "shape": "distorted octahedral", "opposite_each_other": ["H₂O and OH", "H₂O and OH", "OH and OH"], "bonds_to_the_centre": [{"donor": "OH", "B3LYP-D4_lengths_Å": [2.021, 2.025, 2.031, 2.033], "ωB97M-V_bond_orders": [0.61, 0.6, 0.59, 0.59]}, {"donor": "H₂O", "B3LYP-D4_lengths_Å": [2.294, 2.31], "ωB97M-V_bond_orders": [0.26, 0.26]}], "ωB97M-V_charges_e": {"Sn": 1.96, "OH, on average": -0.58, "H₂O, on average": 0.17}, "most_positive_proton": {"on": "O", "ωB97M-V_charge_e": 0.441, "B3LYP-D4_bond_length_Å": 0.973}, "ωB97M-V_levels_eV": {"highest filled": -10.799, "lowest empty": 0.226}, "ωB97M-V_dipole_D": 6.47, "ωB97M-V_SMD_solvation_energy_kJ_per_mol": -150.7, "B3LYP-D4_zero_point_energy_kJ_per_mol": 263.0, "symmetry_number": 2, "searched": {"relaxations by the learned potential": 264, "constitutions ranked by DFT": 7, "forms that DFT began to relax": 6}, "other_forms": [{"form": "[Sn(OH)₄(H₂O)]", "spin": "singlet", "shape": "trigonal bipyramidal", "donors": {"OH": 4, "H₂O": 1}, "free_energy_above_it_with_no_outer_waters_kJ_per_mol": {"ωB97M-V": 6.1, "PBE0-D3(BJ)": 0.9, "r²SCAN-D4": 8.9, "LC-ωPBE-D3(BJ)": 1.5}}, {"form": "[Sn(OH)₄]", "spin": "singlet", "shape": "tetrahedral", "donors": {"OH": 4}, "free_energy_above_it_with_no_outer_waters_kJ_per_mol": {"ωB97M-V": 16.1, "PBE0-D3(BJ)": 5.6, "r²SCAN-D4": 22.8, "LC-ωPBE-D3(BJ)": 7.2}}], "its_clusters_with_outer_waters": [{"hydrogen_bonds_given_to_the_outer_waters": 7, "hydrogen_bonds_taken_from_them": 8, "ωB97M-V_charge_on_them_e": -0.06, "B3LYP-D4_bonds_to_the_centre_Å": {"OH": [2.044, 2.057, 2.064, 2.069], "H₂O": [2.174, 2.203]}, "ωB97M-V_chemical_potential_less_that_with_no_outer_waters_kJ_per_mol": -13.4}, {"hydrogen_bonds_given_to_the_outer_waters": 8, "hydrogen_bonds_taken_from_them": 7, "ωB97M-V_charge_on_them_e": -0.03, "B3LYP-D4_bonds_to_the_centre_Å": {"OH": [2.028, 2.057, 2.068, 2.069], "H₂O": [2.182, 2.188]}, "ωB97M-V_chemical_potential_less_that_with_no_outer_waters_kJ_per_mol": -26.0}, {"hydrogen_bonds_given_to_the_outer_waters": 7, "hydrogen_bonds_taken_from_them": 8, "ωB97M-V_charge_on_them_e": -0.12, "B3LYP-D4_bonds_to_the_centre_Å": {"OH": [2.037, 2.054, 2.064, 2.07], "H₂O": [2.174, 2.179]}, "ωB97M-V_chemical_potential_less_that_with_no_outer_waters_kJ_per_mol": -25.1}]}, {"species": "C₁₀H₁₆N₂O₈", "spin": "singlet", "the_ligands'_movable_protons_are_on": {"carboxyl O": 2, "amine N": 2}, "most_positive_proton": {"on": "O", "ωB97M-V_charge_e": 0.439, "B3LYP-D4_bond_length_Å": 0.977}, "ωB97M-V_most_negative_donor's_charge_e": -0.73, "ωB97M-V_levels_eV": {"highest filled": -10.02, "lowest empty": 0.811}, "ωB97M-V_dipole_D": 15.64, "ωB97M-V_SMD_solvation_energy_kJ_per_mol": -289.6, "B3LYP-D4_zero_point_energy_kJ_per_mol": 751.2, "symmetry_number": 1, "searched": {"relaxations by the learned potential": 1056, "constitutions ranked by DFT": 9, "forms that DFT began to relax": 18}, "other_forms": [{"form": "C₁₀H₁₆N₂O₈", "spin": "singlet", "the_ligands'_movable_protons_are_on": {"carboxyl O": 2, "amine N": 2}, "conformation": "closed by a hydrogen bond from an acidic OH to another of its oxygens", "free_energy_above_it_with_no_outer_waters_kJ_per_mol": {"ωB97M-V": 3.5, "PBE0-D3(BJ)": -7.3, "r²SCAN-D4": -4.8, "LC-ωPBE-D3(BJ)": -1.3}}], "forms_compared_with_outer_waters": {"about": "Each is from its own search, and as DFT left it. Their free energies are by ωB97M-V and the learned potential's vibrations, and are unsure by about 10 kJ/mol. ", "forms": [{"form": "C₁₀H₁₆N₂O₈", "spin": "singlet", "the_ligands'_movable_protons_are_on": {"carboxyl O": 2, "amine N": 2}, "free_energy_kJ_per_mol": 0}, {"form": "C₁₀H₁₆N₂O₈", "spin": "singlet", "the_ligands'_movable_protons_are_on": {"carboxyl O": 2, "amine N": 2}, "conformation": "closed by a hydrogen bond from an acidic OH to another of its oxygens", "free_energy_kJ_per_mol": 19}]}, "its_clusters_with_outer_waters": [{"hydrogen_bonds_given_to_the_outer_waters": 2, "hydrogen_bonds_taken_from_them": 9, "ωB97M-V_charge_on_them_e": -0.26, "ωB97M-V_chemical_potential_less_that_with_no_outer_waters_kJ_per_mol": -24.2}, {"hydrogen_bonds_given_to_the_outer_waters": 2, "hydrogen_bonds_taken_from_them": 7, "ωB97M-V_charge_on_them_e": -0.16, "ωB97M-V_chemical_potential_less_that_with_no_outer_waters_kJ_per_mol": -21.1}, {"hydrogen_bonds_given_to_the_outer_waters": 2, "hydrogen_bonds_taken_from_them": 6, "ωB97M-V_charge_on_them_e": -0.12, "ωB97M-V_chemical_potential_less_that_with_no_outer_waters_kJ_per_mol": -29.5}]}, {"species": "[Sn(C₁₀H₁₂N₂O₈)(H₂O)₂]", "spin": "singlet", "coordination_number": 8, "shape": "square antiprismatic", "bonds_to_the_centre": [{"donor": "carboxyl O of C₁₀H₁₂N₂O₈", "B3LYP-D4_lengths_Å": [2.119, 2.12, 2.139, 2.139], "ωB97M-V_bond_orders": [0.45, 0.45, 0.42, 0.42]}, {"donor": "amine N of C₁₀H₁₂N₂O₈", "B3LYP-D4_lengths_Å": [2.41, 2.411], "ωB97M-V_bond_orders": [0.29, 0.29]}, {"donor": "H₂O", "B3LYP-D4_lengths_Å": [2.354, 2.359], "ωB97M-V_bond_orders": [0.26, 0.25]}], "ωB97M-V_charges_e": {"Sn": 1.82, "C₁₀H₁₂N₂O₈": -2.14, "H₂O, on average": 0.16}, "most_positive_proton": {"on": "O", "ωB97M-V_charge_e": 0.433, "B3LYP-D4_bond_length_Å": 0.973}, "ωB97M-V_levels_eV": {"highest filled": -10.119, "lowest empty": 0.093}, "ωB97M-V_dipole_D": 6.25, "ωB97M-V_SMD_solvation_energy_kJ_per_mol": -214.7, "B3LYP-D4_zero_point_energy_kJ_per_mol": 761.4, "symmetry_number": 1.0, "searched": {"relaxations by the learned potential": 396, "constitutions ranked by DFT": 25, "forms that DFT began to relax": 9}, "other_forms": [{"form": "[Sn(C₁₀H₁₂N₂O₈)(H₂O)]", "spin": "singlet", "shape": "pentagonal bipyramidal", "donors": {"carboxyl O of C₁₀H₁₂N₂O₈": 4, "amine N of C₁₀H₁₂N₂O₈": 2, "H₂O": 1}, "free_energy_above_it_with_no_outer_waters_kJ_per_mol": {"ωB97M-V": -19.4, "PBE0-D3(BJ)": -27.4, "r²SCAN-D4": -18.0, "LC-ωPBE-D3(BJ)": -28.3}}], "B3LYP-D4_harmonic_wavenumbers_cm⁻¹": "44 54 61 78 91 98 110 114 133 155 158 165 181 186 190 199 209 227 229 239 242 271 276 289 292 323 329 377 389 391 402 443 465 473 512 527 535 550 553 563 591 599 627 634 649 677 731 738 747 750 849 878 935 939 944 947 975 985 988 996 1014 1039 1079 1124 1129 1133 1192 1236 1263 1281 1283 1315 1330 1334 1336 1342 1344 1359 1368 1372 1373 1386 1412 1425 1430 1440 1446 1474 1480 1574 1577 1682 1684 1691 1698 3069 3071 3074 3075 3079 3080 3131 3134 3136 3140 3142 3150 3728 3730 3802 3805", "B3LYP-D4_atoms_Å": "Sn 0.000 0.000 0.000; O -1.230 1.674 0.425; C -2.526 1.596 0.404; O -3.254 2.510 0.786; C -3.127 0.288 -0.091; N -2.176 -0.459 -0.932; C -2.142 0.073 -2.312; C -0.753 0.083 -2.935; O -0.630 0.162 -4.156; O 0.255 0.051 -2.123; C -2.415 -1.922 -0.904; C -1.170 -2.699 -1.300; N -0.022 -2.373 -0.418; C 1.276 -2.672 -1.045; C 2.380 -1.782 -0.491; O 2.013 -0.662 0.056; O 3.559 -2.116 -0.594; C -0.140 -3.016 0.909; C -0.853 -2.161 1.947; O -0.900 -0.886 1.727; O -1.315 -2.685 2.960; H -3.368 -0.308 0.800; H -4.065 0.494 -0.626; H -2.828 -0.488 -2.963; H -2.473 1.122 -2.308; H -2.747 -2.198 0.104; H -3.232 -2.182 -1.596; H -0.882 -2.478 -2.335; H -1.390 -3.776 -1.247; H 1.214 -2.467 -2.123; H 1.555 -3.728 -0.915; H -0.649 -3.987 0.828; H 0.865 -3.202 1.315; O 1.268 1.909 -0.536; O 0.960 0.971 1.923; H 0.783 2.719 -0.302; H 1.380 1.944 -1.502; H 0.604 0.517 2.707; H 1.920 0.822 1.949", "forms_compared_with_outer_waters": {"about": "Each is from its own search, and as DFT left it. Their free energies are by ωB97M-V and the learned potential's vibrations, and are unsure by about 10 kJ/mol. ", "forms": [{"form": "[Sn(C₁₀H₁₂N₂O₈)(H₂O)₂]", "spin": "singlet", "shape": "square antiprismatic", "donors": {"carboxyl O of C₁₀H₁₂N₂O₈": 4, "amine N of C₁₀H₁₂N₂O₈": 2, "H₂O": 2}, "free_energy_kJ_per_mol": 0}, {"form": "[Sn(C₁₀H₁₂N₂O₈)(H₂O)]", "spin": "singlet", "shape": "pentagonal bipyramidal", "donors": {"carboxyl O of C₁₀H₁₂N₂O₈": 4, "amine N of C₁₀H₁₂N₂O₈": 2, "H₂O": 1}, "free_energy_kJ_per_mol": 6}]}, "its_clusters_with_outer_waters": [{"hydrogen_bonds_given_to_the_outer_waters": 4, "hydrogen_bonds_taken_from_them": 8, "ωB97M-V_charge_on_them_e": -0.08, "B3LYP-D4_bonds_to_the_centre_Å": {"carboxyl O of C₁₀H₁₂N₂O₈": [2.125, 2.127, 2.169, 2.173], "amine N of C₁₀H₁₂N₂O₈": [2.444, 2.454], "H₂O": [2.246, 2.251]}, "ωB97M-V_chemical_potential_less_that_with_no_outer_waters_kJ_per_mol": -35.8}], "the_first_cluster's_B3LYP-D4_atoms_Å": "Sn 0.000 0.000 0.000; O -1.196 1.525 0.876; C -2.480 1.473 0.912; O -3.159 2.234 1.618; C -3.166 0.401 0.085; N -2.264 -0.163 -0.931; C -2.245 0.665 -2.150; C -0.900 0.643 -2.849; O -0.828 0.914 -4.060; O 0.128 0.376 -2.136; C -2.565 -1.585 -1.227; C -1.368 -2.320 -1.812; N -0.178 -2.252 -0.930; C 1.076 -2.499 -1.662; C 2.244 -1.768 -1.022; O 1.967 -0.753 -0.283; O 3.407 -2.133 -1.237; C -0.301 -3.149 0.235; C -1.034 -2.508 1.402; O -1.034 -1.227 1.460; O -1.564 -3.226 2.261; H -3.472 -0.387 0.786; H -4.078 0.819 -0.366; H -3.036 0.360 -2.851; H -2.421 1.718 -1.882; H -2.903 -2.065 -0.302; H -3.397 -1.649 -1.945; H -1.095 -1.909 -2.790; H -1.652 -3.372 -1.974; H 0.984 -2.110 -2.686; H 1.303 -3.573 -1.728; H -0.798 -4.091 -0.041; H 0.702 -3.397 0.614; O 1.221 1.877 -0.228; O 1.069 0.235 1.962; H 0.840 2.699 0.193; H 1.462 2.143 -1.158; H 0.575 0.705 2.697; H 1.970 0.663 1.884; O -1.264 3.872 2.939; H -0.774 3.153 3.396; H -2.007 3.389 2.511; O -3.316 -1.873 3.886; H -3.351 -2.342 4.733; H -2.650 -2.364 3.344; O -0.158 1.481 3.950; H -1.082 1.137 4.107; H 0.310 1.391 4.794; O -3.065 1.389 -5.639; H -2.289 1.200 -5.064; H -3.048 0.688 -6.308; O 1.875 2.890 -2.613; H 2.661 3.457 -2.603; H 1.940 2.334 -3.432; O 1.789 1.262 -4.783; H 0.829 1.085 -4.629; H 1.832 1.717 -5.637; O 5.036 -0.632 0.503; H 5.821 -0.328 0.024; H 4.515 -1.147 -0.156; O -2.724 0.774 4.218; H -2.932 -0.183 4.074; H -3.095 1.241 3.449; O -0.619 4.126 -1.969; H -0.436 4.212 -1.012; H 0.202 3.721 -2.315; O 0.280 4.186 0.737; H 0.955 4.858 0.914; H -0.273 4.123 1.564; O 3.440 1.396 1.516; H 2.981 1.771 0.741; H 4.025 0.691 1.144; O 1.910 -2.253 3.011; H 1.136 -2.693 3.392; H 1.558 -1.419 2.635"}], "run_times": ["a search by a learned potential (OrbMol-v2, with a cheap continuum), with single points by B3LYP-D4 in C-PCM water in PySCF, 2 runs (3 to 15 atoms): 18 to 136 s each on 8 vCPUs (AMD EPYC).", "relaxation of the likeliest forms by B3LYP-D4 in C-PCM water, in PySCF (15 atoms): 237 s on 8 vCPUs (AMD EPYC).", "a search by a learned potential (OrbMol-v2, with a cheap continuum), with single points and forces by B3LYP-D4 in C-PCM water in PySCF (15 atoms): 153 s on 8 vCPUs (AMD EPYC).", "relaxation of the likeliest forms by B3LYP-D4 in C-PCM water, in PySCF (3 atoms): 17 s on 4 vCPUs (AMD EPYC).", "vibrations by B3LYP-D4 in C-PCM water, in PySCF, 3 runs (3 to 12 atoms): 5 to 327 s each on 4 vCPUs (AMD EPYC).", "def2-TZVPD single points in PySCF, in four functionals in SMD water, and in ωB97M-V also in C-PCM and a vacuum, 5 runs (3 to 15 atoms): 11 to 230 s each on 4 vCPUs (AMD EPYC).", "vibrations by B3LYP-D4 in C-PCM water, in PySCF (15 atoms): 179 s on 16 vCPUs (Intel Xeon).", "a search of outer waters by a learned potential (OrbMol-v2, with a cheap continuum), 11 runs (51 to 75 atoms): 541 to 2,385 s each on 32 vCPUs (AMD EPYC, Intel Xeon).", "relaxation with outer waters by B3LYP-D4 in C-PCM water, in PySCF, 3 runs (51 atoms): 580 to 753 s each on 16 vCPUs (AMD EPYC).", "vibrations with outer waters by B3LYP-D4 in C-PCM water, in PySCF, 28 runs (51 to 75 atoms): 1,308 to 4,749 s each on 32 vCPUs (AMD EPYC, Intel Xeon).", "def2-TZVPD single points in PySCF, in three functionals in SMD water, 3 runs (51 atoms): 943 to 1,234 s each on 16 vCPUs (AMD EPYC, Intel Xeon).", "a search by a learned potential (OrbMol-v2, with a cheap continuum), with single points by B3LYP-D4 in C-PCM water in PySCF, 2 runs (36 atoms): 658 to 1,252 s each on 16 vCPUs (AMD EPYC, Intel Xeon).", "relaxation of the likeliest forms by B3LYP-D4 in C-PCM water, in PySCF, 4 runs (36 to 39 atoms): 782 to 1,734 s each on 16 vCPUs (AMD EPYC, Intel Xeon).", "def2-TZVPD single points in PySCF, in four functionals in SMD water, and in ωB97M-V also in C-PCM and a vacuum, 12 runs (36 to 39 atoms): 696 to 1,653 s each on 16 vCPUs (AMD EPYC, Intel Xeon).", "a search by a learned potential (OrbMol-v2, with a cheap continuum), with single points and forces by B3LYP-D4 in C-PCM water in PySCF, 2 runs (36 to 45 atoms): 1,677 to 3,045 s each on 16 vCPUs (AMD EPYC).", "vibrations by B3LYP-D4 in C-PCM water, in PySCF, 5 runs (36 to 39 atoms): 1,099 to 2,362 s each on 32 vCPUs (AMD EPYC, Intel Xeon).", "relaxation with outer waters by B3LYP-D4 in C-PCM water, in PySCF, 8 runs (72 to 75 atoms): 1,025 to 2,634 s each on 32 vCPUs (AMD EPYC, Intel Xeon).", "def2-TZVPD single points in PySCF, in three functionals in SMD water, 8 runs (72 to 75 atoms): 1,283 to 2,213 s each on 60 vCPUs (AMD EPYC, Intel Xeon)."]}